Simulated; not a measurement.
{"formula": "GdYCu2O4", "space_group": "P-3m1", "property": "relaxed structure and formation energy", "method": {"name": "r²SCAN", "program": "dft", "known_error": "On oxides and halides in our tests, it missed measured formation enthalpies by 0.07 eV per atom and volumes by 1% on average. Its competing phases and elements may have used any of our builds. Put on one zero, their energies agreed within 0.13 meV per atom in nine of ten, but about one magnetic run in fifty ended in another state."}, "notes": ["A learned potential took the relaxation's first steps, and DFT finished it. No distortion of lower symmetry was looked for, except any that an order of spins or orbitals brings, so the crystal may be unstable against one.", "The hull is built from a list of measured and predicted phases of these elements, in the same method. Most of those were relaxed by a learned potential and then loosely by DFT, which in a few left the potential's cell as it was.", "In our tests the cohesive energies of 22 transition metals missed by 0.4 eV per atom on average, and a compound carries its elements' errors in proportion.", "A label such as O1 counts that element's sites, in the structure's order.", "Our list of phases has no other structure of this formula, so none was compared.", "r²SCAN binds monovalent Cu in oxides too weakly against divalent Cu and the metal, by about 0.1 eV for each Cu atom in our test against measurement. So it makes Cu₂O unstable against CuO and Cu, though the real one is stable.", "Its gap is called direct or indirect in the zone of the magnetic cell, which is 4 times as large as the crystal's primitive cell and folds its bands.", "The gap in r²SCAN is typically 20 to 30% too narrow, by our tests.", "r²SCAN can choose the wrong magnetic order, or give one to a crystal that really has none."], "values": {"formation_energy_eV_per_atom": -2.543, "energy_above_hull_meV_per_atom": 23, "cohesive_energy_eV_per_atom": 5.95, "band_gap_eV": 2.96, "gap_is_direct": false, "least_direct_gap_eV": 3.01, "density_g_per_cm3": 5.8, "volume_Å3_per_atom": 15.66, "magnetic_order": "antiferromagnetic", "kind_of_order_is_decided_in_this_method": true, "net_moment_μB_per_formula_unit": 0.0, "dimensions_of_bonding": 3, "is_polar": false, "nearest_neighbours_Å": {"Cu–O": 1.8, "Y–O": 2.29, "Gd–O": 2.31}, "neighbours": {"Gd": "6 O at 2.31 Å [GdO₆ octahedron, angles 79 to 101°]", "Y": "6 O at 2.29 Å [YO₆ octahedron, angles 78 to 102°]", "Cu": "2 O at 1.80 and 1.81 Å (180° apart)", "O1": "1 Cu at 1.80 Å and 3 Gd at 2.31 Å", "O2": "1 Cu at 1.81 Å and 3 Y at 2.29 Å"}, "shortest_distances_of_other_pairs_Å": {"Y–Cu": 3.49, "Gd–Cu": 3.52, "Gd–Gd": 3.57, "Y–Y": 3.57, "Cu–Cu": 3.57}, "lowest_mixture_of_other_formulas": [{"formula": "Gd2O3", "space_group": "Ia-3", "share_of_atoms": 0.312, "formation_energy_eV_per_atom": -3.722, "structure_is_from": "the Materials Project"}, {"formula": "Y2O3", "space_group": "Ia-3", "share_of_atoms": 0.312, "formation_energy_eV_per_atom": -3.871, "structure_is_from": "the Materials Project"}, {"formula": "CuO", "space_group": "C2/c", "share_of_atoms": 0.25, "formation_energy_eV_per_atom": -0.771, "structure_is_from": "the Materials Project"}, {"formula": "Cu", "share_of_atoms": 0.125}], "energy_above_that_mixture_meV_per_atom": 23}, "structure": {"cell": {"a": 3.572, "c": 11.332}, "sites": [["Gd", "1a", 0, 0, 0], ["Y", "1b", 0, 0, 0.5], ["Cu", "2d", "1/3", "2/3", 0.2519], ["O", "2d", "1/3", "2/3", 0.0926], ["O", "2d", "1/3", "2/3", 0.4113]], "relaxed_in": "r²SCAN", "before_relaxation": {"source": "a calculated one from the Open Quantum Materials Database", "space_group": "P-3m1", "cell": {"a": 3.534, "c": 11.437}, "sites": [["Gd", "1a", 0, 0, 0], ["Y", "1b", 0, 0, 0.5], ["Cu", "2d", "1/3", "2/3", 0.251], ["O", "2d", "1/3", "2/3", 0.0927], ["O", "2d", "1/3", "2/3", 0.4094]]}}, "notes_on_the_results": {"notes": ["Through its 6 O, Gd shares edges with 6 Gd. Through its 6 O, Y shares edges with 6 Y. That count leaves out Cu.", "The formation energy is relative to ferromagnetic hcp Gd, hcp Y (ferromagnetic in r²SCAN, unlike the real metal; the moments lower that metal by about 40 meV per Y atom), fcc Cu and O₂ molecules.", "The relaxed crystal is itself among the listed phases, one from OQMD."]}, "run_times": {"relaxation_and_ground_state": ["The learned potential PET-OMat, first guess at the structure, which DFT may not use (8 atoms): 10 s on 4 vCPUs (AMD EPYC).", "r²SCAN single point, 8 runs (spin-polarised): from 5 s (8 atoms, 98 k-points, light settings) to 15 s (8 atoms, 98 k-points) on 4 vCPUs, summing to 82 s.", "r²SCAN single point, 4 runs (spin-polarised): from 20 s (32 atoms, 24 k-points, light settings) to 1.8 min (32 atoms, 144 k-points) on 16 vCPUs (Intel Xeon), summing to 3.7 min.", "r²SCAN relaxation (8 atoms, 98 k-points, spin-polarised, 6 steps): 19 s on 4 vCPUs (Intel Xeon).", "r²SCAN single point with band energies, 3 runs (32 atoms, 144 k-points, spin-polarised): from 1.9 min (bands at 17 k-points) to 2.9 min (bands at 52 k-points) on 16 vCPUs (Intel Xeon), summing to 7.3 min.", "Together these used 3.1 vCPU-hours."]}}